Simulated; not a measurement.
{"film": "amorphous In–Ga–Zn oxide (In:Ga:Zn = 1:2:1)", "defect": "one H in an oxygen vacancy", "method": "Plane-wave PAW DFT in VASP 6.6.1, with the potentials In_d, Ga_d_GW, Zn, O and H, at 450 eV, in a periodic amorphous cell of about 72 metal atoms, made self-consistent at the one k-point (¼, ¼, ¼). Each run begins with a rough one in PBEsol, which in a charged cell gives a BRMIX warning, as it starts from neutral atoms. Every run is a single point at a structure that r²SCAN relaxed in our DFT code, in a cell that a learned potential had quenched. A defect's structure is a minimum from a search about one site. It needn't be the lowest there, nor its charge the stable one. The cell has one defect for about 100 O, and a uniform background cancels any charge. Its O are matched to the perfect film's by the least movement, which also names any vacant site, and a distance from the defect is from the nearest of that site and its H. r²SCAN and LAK are meta-GGAs, and HSE06 is a screened hybrid. A quadrupole coupling, as NMR sees it, is C_Q = eQV_zz/h, where V_zz is the largest principal value in size of the electric field gradient at the nucleus, with the atoms at rest and no spin. η is that tensor's asymmetry, from 0 to 1, and near 1 the sign of C_Q means little. Q is 2.85783 for ²H, −25.58 for ¹⁷O, 772 for ¹¹⁵In, 107 for ⁷¹Ga and 122 for ⁶⁷Zn, in mb (Pyykkö, Mol. Phys. 116, 1328, 2018), the last good to 8%. The cores are frozen, so their polarisation is left out. The atoms described are any H, any hydroxyl's O, the nearest metal to any H on metal and, where electrons are trapped, the nearby metal or pair of metals whose spheres gain most s electrons in r²SCAN. Beside an H, those must also match the metals that hold the electrons in our DFT code. If that leaves no O or no metal, the most changed one is added, which is that within 4 Å whose 1s level the defect moves most, up or down. In, Ga and Zn count as bonded to O within 2.65, 2.35 and 2.5 Å, and to H within 2.45, 2.2 and 2.25, and H to O within 1.3.", "film's_making": "The film is modelled by 8 cubic, periodic and stoichiometric cells of 171 atoms, with no surface and no hydrogen of their own. A learned potential cooled each from a melt, at 10 K/ps from 1,900 to 700 K, at no pressure. r²SCAN relaxed the cells to zero pressure, though a cube keeps a shear stress of about 1 GPa, and aged them: it put a vacancy (neutral, and +2) or a proton at each O, or a hydride beside each metal atom, relaxed, undid that and relaxed again, and kept any form that was over 0.04 eV lower with no O–O or metal–metal bond. A wider search can still find lower ones. A sputtered or ALD film isn't made so, and its structure may differ.", "known_errors": "Against PySCF's r²SCAN with all electrons in 11 small molecules, the gradients at In, Ga and Zn were on average 10 to 12% too small with the usual potentials, and 2 to 4% with semicore ones, which free the next s and p shells. With either they were about 4% too small at O, and 3% too large at H. In four cells of amorphous InGaZnO₄, semicore potentials raised In's by 10%, Ga's by 9% and Zn's by 4%. No value here is corrected for that. In five defects' cells with the usual potentials, a cutoff of 600 eV or four k-points moved an element's in r²SCAN by under 1% on average. No larger cell was tried, and no second code has repeated a film.", "lab_check": "Against seven measured couplings of Zn, Ga and O in crystalline oxides and hydroxides, r²SCAN's median miss was 20%, which misses our bar of 15%, LAK's 20% and HSE06's 18%. r²SCAN's were 20 to 26% too small at three Ga, 43% at the one Zn, and up to 17% too large at three O. With semicore potentials, which we tried afterwards, its median miss was 18%. We found none at In or H, or in a film.", "series": "Quadrupole couplings: single H atoms in oxygen vacancies in amorphous In–Ga–Zn oxide (In:Ga:Zn = 1:2:1)", "cell": {"name": "cell 6, site 119", "atoms_with_no_defect": "In18 Ga36 Zn18 O99", "side_Å": 13.02, "film's_density_g/cm³": 5.66}, "charge": "+1", "hydrogen_is": "H on metal", "metals_about_the_vacant_site_in_the_perfect_film": "InGa2", "atoms_within_4_Å_of_the_defect_or_described_below,_by_their_numbers_in_this_cell,_xyz_in_Å": "the vacant site: 0.05 0.32 0.03; H 170: 0.00 0.00 0.00; Ga 25: 1.49 -0.28 -0.30; Ga 53: -1.48 -1.64 1.32; O 140: -2.07 1.74 0.58; O 87: 2.50 1.29 -0.49; O 134: -0.98 -0.30 2.54; O 95: -2.55 -1.23 -0.12; In 9: -0.95 2.84 -0.79; O 83: 0.06 -0.71 -2.81; In 4: -0.89 1.86 2.32; O 129: 2.01 -1.63 -1.49; O 104: 2.63 -0.97 1.04; O 169: -0.04 -2.74 1.30; O 130: 0.36 3.22 1.05; Zn 64: -3.07 0.56 -0.67; O 75: -2.07 1.68 -2.11; Zn 55: 1.56 -2.09 2.26; Ga 39: -0.10 -2.53 -2.56; Ga 49: 2.30 2.47 -1.88; O 99: 0.75 3.47 -1.81; In 14: -1.61 0.21 -3.47; Zn 57: 3.74 0.76 1.00", "nuclei": [{"nucleus": "²H of atom 170", "is": "an H on metal", "neighbours_(and_how_many_O_each_metal_has)": "Ga at 1.55 Å (3 O); nearest O at 2.73 and 2.77 Å", "C_Q_MHz": {"r²SCAN": 0.078, "LAK": 0.081, "HSE06": 0.078}, "η": {"r²SCAN": 0.09, "LAK": 0.09, "HSE06": 0.09}}, {"nucleus": "¹⁷O of atom 140", "is": "the most changed O within 4 Å", "neighbours_(and_how_many_O_each_metal_has)": "Zn at 1.99 Å (4 O), Zn at 2.02 Å (5 O), In at 2.09 Å (5 O), In at 2.11 Å (6 O)", "from_the_defect_Å": 2.61, "in_the_perfect_film": "Zn at 1.96 Å (4 O), Zn at 1.98 Å (5 O), In at 2.08 Å (6 O), In at 2.10 Å (6 O)", "moved_from_there_Å": 0.2, "in_the_perfect_film_in_r²SCAN": {"C_Q_MHz": -2.17, "η": 0.65}, "C_Q_MHz": {"r²SCAN": 2.61, "LAK": 2.41, "HSE06": 2.77}, "η": {"r²SCAN": 0.28, "LAK": 0.32, "HSE06": 0.23}}, {"nucleus": "⁷¹Ga of atom 25", "is": "the nearest metal to an H on metal", "neighbours": "O at 1.87, 1.88 and 1.89 Å; H at 1.55 Å; nearest metal Zn at 2.80 Å", "from_the_defect_Å": 1.55, "in_the_perfect_film": "O at 1.81, 1.85, 1.86 and 1.88 Å; nearest metal Zn at 2.75 Å", "moved_from_there_Å": 0.23, "in_the_perfect_film_in_r²SCAN": {"C_Q_MHz": -16.8, "η": 0.98}, "C_Q_MHz": {"r²SCAN": -28.4, "LAK": -28.1, "HSE06": -28.9}, "η": {"r²SCAN": 0.51, "LAK": 0.52, "HSE06": 0.52}}], "other_atoms_within_4_Å": {"columns": "the atom (and its neighbours), its distance from the defect in Å, C_Q in MHz in the perfect film in r²SCAN, the same here in r²SCAN, LAK and HSE06, and η here in r²SCAN", "rows": ["Ga 53 (4 O) 2.57 -15.0 26.2 26.4 27.1 0.85", "O 87 (Ga2Zn) 2.69 5.29 5.35 4.99 5.55 0.56", "O 134 (In2Ga2) 2.73 -2.75 3.50 3.28 3.62 0.58", "O 95 (GaZn2) 2.83 4.50 4.53 4.29 4.67 0.86", "In 9 (5 O, was 6 O) 2.84 382 319 317 335 0.77", "O 83 (In2Ga) 2.90 5.17 4.69 4.41 4.87 0.36", "In 4 (6 O) 2.91 208 221 219 233 0.61", "O 129 (In2Ga) 2.99 3.65 3.41 3.26 3.54 0.14", "O 104 (InGaZn2) 2.99 -1.90 -2.07 -1.88 -2.03 0.88", "O 169 (InGaZn) 3.03 5.37 5.28 4.81 5.55 0.57", "O 130 (In3Ga) 3.10 3.05 -3.21 -3.02 -3.27 0.95", "Zn 64 (4 O, was 5 O) 3.19 9.7 17.8 18.2 18.0 0.71", "O 75 (In2Zn2) 3.31 1.65 -2.14 -1.90 -2.37 0.30", "Zn 55 (4 O) 3.45 26.0 25.0 25.5 25.2 0.20", "Ga 39 (4 O) 3.60 33.0 31.8 31.8 33.0 0.56", "Ga 49 (4 O) 3.66 14.1 14.9 14.8 15.4 0.73", "O 99 (InGaZn) 3.72 4.84 4.85 4.44 5.04 0.37", "In 14 (4 O) 3.83 -180 201 198 214 0.68", "Zn 57 (4 O) 3.84 -15.7 -14.6 -14.8 -15.1 0.90"]}, "run_times": ["r²SCAN ground state, with core levels and field gradients, in VASP, 2 runs (171 atoms): 750 to 1,251 s each on 16 vCPUs (AMD EPYC).", "LAK ground state, with core levels and field gradients, in VASP (171 atoms): 879 s on 16 vCPUs (AMD EPYC).", "HSE06 ground state, with core levels and field gradients, in VASP (171 atoms): 3,046 s on 16 vCPUs (Intel Xeon)."]}